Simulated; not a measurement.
{"fragment": "CCHCHCHC", "formula": "C5H3", "face": "Cu(111)", "about": "Part of a network of reactions for the thermal atomic layer deposition of Cu on itself. The slab was cut from the crystal at rev-vdW-DF2's lattice (a = 3.608 Å), and is 6.2 Å thick, with its lowest 50% of atoms held. In rev-vdW-DF2's tests of this slab with Cl, CO and an adatom, a finer k-mesh than the energies' moved an energy of adsorption by up to 0.02 eV (1.4%), a wider cell (where the site was the same) by 0.03 eV (2.2%), and more held layers by 0.04 eV (3.0%), where the percentages are of those energies' mean size.", "method": "Plane-wave PAW DFT. rev-vdW-DF2 made the structures and vibrations, from starts that learned potentials proposed, and r²SCAN+rVV10, optB88-vdW and RPBE are single points on those structures. optB88-vdW is close kin to rev-vdW-DF2, so their agreement shows little, and RPBE has no dispersion, so it binds large fragments too weakly. A star marks what is adsorbed. Each fragment is alone in its cell on a clean face, where a film that grows is crowded and rough. Energies are electronic, with no zero-point energy unless they say so. The slab is Cu64, with its lowest 32 atoms held, in a cell of 0.90 nm² by 25 Å, with a dipole correction. Its k-mesh is 2×2 shifted for structures and 4×4 shifted for energies, which are extrapolated from a Gaussian smearing of 0.2 eV. Each energy had a search for lower electronic states. rev-vdW-DF2's also tested for a magnet, and the other methods have spin only where it found one. Free molecules and solids were relaxed in rev-vdW-DF2 too, in cells and meshes of their own, and each method has one cutoff for them and the slab. Atoms count as bonded within 1.22 times the sum of their covalent radii plus 0.1 Å, and hollows of different stacking aren't told apart. Wavenumbers are with the slab held still, so by the reduced mass the stretch of a bond to one of its atoms is too low, by up to about half where that atom is much the lighter.", "search": "The learned potential PET-MAD relaxed 112 starts, which were made by docking it at random sites. It then tried 96 changes to the lowest. Another learned potential relaxed 144 more starts. DFT relaxed 3 of the proposed structures.", "known_errors": ["Against 9 binding energies of H, O and small molecules on Ru, Rh and Ir, derived from measurements, the mean absolute error was 0.33 eV (29% of the mean size) in rev-vdW-DF2, 0.49 (43%) in r²SCAN+rVV10, 0.33 (29%) in optB88-vdW and 0.29 (25%) in RPBE. In rev-vdW-DF2, all of them were too strong. RPBE's error is mostly that of NH₃ and two alkanes, which it binds too weakly or not at all. In rev-vdW-DF2, 7 differences between them of over 0.2 eV (0.61 on average) were 25% off, and 100% had the right sign. So rev-vdW-DF2 missed our pass mark (0.2 eV and 25%, with differences under 50% off and 85% right in sign). Trends between faces are barely tested. No measured case had a halogen, a precursor or a large ligand, or was on Mo or a compound.", "A random 75 early fragments were searched again, about three times as hard and from another seed. In rev-vdW-DF2 that found a state over 0.1 eV lower (3% of a mean formation energy) in 6 of them, by at most 0.8 eV. The larger ones among them had had about 50 to 65 starts on PET-MAD, where later ones have 112."], "first_starts_that_became_something_else_on_PET-MAD": {"cyclo[CCCHCHCH]*": 15, "cyclo[CCH(CHC)CH]*": 2, "[C][CH]1[C]2[CH][CH]21*": 1}, "formation_energy_eV": {"reaction": "5 CH4(g) → CCHCHCHC* + 8.5 H2(g)", "rev-vdW-DF2": 7.57, "r²SCAN+rVV10": 8.07, "optB88-vdW": 7.56, "RPBE": 9.01, "range": "1.45 eV, 18% of their mean size (0.51 eV without RPBE)", "signs": "agree"}, "in_rev-vdW-DF2": {"bonded": "C to 3 Cu (×2)", "bonds_to_the_slab_Å": {"C1–Cu(s)": [1.93, 1.93, 2.0], "C8–Cu(s)": [1.93, 1.93, 2.0]}, "own_bonds_Å": {"C1–C2": 1.38, "C2–H3": 1.1, "C2–C4": 1.4, "C4–H5": 1.09, "C4–C6": 1.4, "C6–H7": 1.1, "C6–C8": 1.38}, "bader_charge_e": -0.89, "bader_charges_e": {"C1": -0.5, "C2": -0.01, "H3": 0.05, "C4": -0.0, "H5": 0.03, "C6": -0.01, "H7": 0.05, "C8": -0.5}, "work_function_eV": {"clean": 5.02, "with_it": 4.45}, "d_band_centre_of_the_bonded_atoms_when_clean_eV": -2.44, "largest_move_of_a_slab_atom_Å": 0.13, "wavenumbers_cm-1": "86 180 196 294 315 366 388 419 510 587 688 805 817 901 1013 1126 1157 1208 1327 1427 1464 3027 3028 3088", "poses_and_their_eV_above_it_on_the_structures_mesh": [["C to 3 Cu (×2)", 0.0], ["C to 3 Cu (×2)", 0.06], ["C to 3 Cu (×2)", 0.08]], "structure_Å": "C1 0.00 0.00 1.33; C2 -0.20 0.24 2.67; H3 -0.83 -0.46 3.23; C4 0.31 1.36 3.36; H5 0.10 1.48 4.42; C6 1.02 2.36 2.67; H7 1.32 3.25 3.23; C8 1.33 2.30 1.33; Cu(s) -0.01 -1.47 0.08; Cu(s) -1.34 0.79 0.07; Cu(s) 1.29 0.79 0.12; Cu(s) -0.02 3.07 0.07; Cu(s) 2.60 3.04 0.08"}, "run_times": ["a search for a fragment's poses with the learned potential PET-MAD (72 atoms): 596 s on 16 vCPUs (Intel Xeon).", "relaxations with a learned potential, and not DFT (72 atoms): 22 s on one shared H100.", "rev-vdW-DF2 relaxation of a slab, 4 runs (64 to 72 atoms): 33 to 192 s each on 16 vCPUs (AMD EPYC, Intel Xeon).", "rev-vdW-DF2 single point on a slab, with a search for lower electronic states, 3 runs (64 to 72 atoms): 22 to 508 s each on 16 vCPUs (AMD EPYC).", "r²SCAN+rVV10 single point on a slab, with a search for lower electronic states, 2 runs (64 to 72 atoms): 210 to 211 s each on 16 vCPUs (AMD EPYC).", "optB88-vdW single point on a slab, with a search for lower electronic states, 2 runs (64 to 72 atoms): 73 to 76 s each on 16 vCPUs (AMD EPYC, Intel Xeon).", "RPBE single point on a slab, with a search for lower electronic states, 2 runs (64 to 72 atoms): 50 to 62 s each on 16 vCPUs (AMD EPYC).", "rev-vdW-DF2 force constants of an adsorbate by finite differences in the DFT code, 2 runs (72 atoms): 322 to 369 s each on 16 vCPUs (AMD EPYC)."]}